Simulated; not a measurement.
{"guest": "In", "face": "NbSi₂(10-12)", "about": "In in place of Si, from the face inwards. That bears on whether it gathers at the face of a growing film of NbSi2, or is buried in it. The face was cut from the crystal with a = 4.81, c = 6.61 Å, with Si outermost.", "method": "Plane-wave PAW DFT in VASP 6.6.1, with its usual datasets at 450 eV. rev-vdW-DF2 made the structures, from the proposals of the learned potential PET-MAD. RPBE, BEEF-vdW and r²SCAN+rVV10 are single points on those, with all lengths scaled to each one's own lattice. The face is an ideal one, in a small cell with no other defect, and energies are electronic unless they say otherwise. The slab is Nb24Si52, 10.2 Å thick with its lowest 24 atoms held, in a cell of 1.02 nm² by 23.9 Å. Its k-mesh is 2×2 shifted for structures and 4×3 shifted for energies, which are extrapolated from a Gaussian smearing of 0.2 eV, and have a dipole correction. The slab's runs have no spin, and each state was tested for a magnet from one start in rev-vdW-DF2. As the clean slab relaxed, an atom moved by 0.39 Å from the ideal cut. Against rev-vdW-DF2's, lengths are +0.5% in RPBE, +0.0% in BEEF-vdW, -0.4% in r²SCAN+rVV10. The guest is counted from InH3 less 3/2 H2, in the gas, and the atom that it replaces from solid Si, which needn't be in equilibrium with this compound.", "search": "One Si atom was replaced in each of 4 of its planes. At each site, PET-MAD relaxed 32 starts up to 1.5 Å off the site, and DFT the lowest one or two that stayed within 2.4 Å of it and left the other atoms on theirs. Any structure in which whole planes of the film had slid was set aside, even if lower, since these values are for the unfaulted film. The guest may be lower between the atoms, on top of the face, or where a neighbour has filled the site, none of which is sought here, and nor is any barrier.", "known_errors": ["Our check against measurements, mostly quoted ones, had only lone atoms in pure metals, with no halogen and only two on a lattice site. It added the interstitials' zero-point energies. For the deepest H's energy against the enthalpy of solution in the bulk, in 14 cases (H), rev-vdW-DF2 was off by a mean 0.11 eV (24% of their mean size), and by 21% in the changes between them, which met our mark. The first figure is 42% in RPBE, 52% in BEEF-vdW and 23% in r²SCAN+rVV10. For the face's state against the deepest, beside the enthalpy of segregation, in 15 cases (C, S, Si and H), rev-vdW-DF2 was off by a mean 0.29 eV (23% of their mean size), and by 56% in the changes between them, which missed our mark. The first figure is 25% in RPBE, 25% in BEEF-vdW and 30% in r²SCAN+rVV10. Those on a lattice site were off by 0.70 eV (50%) and 0.75 eV (79%), against measurements that we had marked beforehand as weak.", "In random samples, the differences between a case's states and tops moved by a mean 0.01 eV (1% of their mean size) and at most 0.10 eV, in 174 cases, with two more k-points each way in rev-vdW-DF2. Lone atoms' formation energies then moved by a mean 0.01 eV (1% of their mean size) and at most 0.14 eV, in 171 cases. The Bader charges' grid wasn't tested.", "Our DFT code, a second code with its own datasets, differed on the energies between states and tops by a mean 0.02 eV (1% of their mean size) and at most 0.14 eV, in 122 cases, and in r²SCAN+rVV10 by a mean 0.02 eV (1% of their mean size) and at most 0.15 eV, in 122 cases. It didn't repeat the formation energies.", "On lattice sites, a larger slab moved those differences in rev-vdW-DF2 by a mean 0.11 eV (13% of their mean size) and at most 0.53 eV, in 18 cases, and the formation energies by a mean 0.09 eV (5% of their mean size) and at most 0.59 eV, in 20 cases.", "Between the atoms, a larger slab moved those differences in rev-vdW-DF2 by a mean 0.08 eV (4% of their mean size) and at most 0.37 eV, in 9 cases, and the formation energies by a mean 0.05 eV (4% of their mean size) and at most 0.20 eV, in 9 cases.", "With three times the starts, on the same potential, 1 of 119 states and 1 of 15 tops were new or over 0.05 eV lower."], "sites": [{"site_under_the_outermost_atoms_Å": 0.0, "the_guest_lies": "in the site", "formation_energy_eV": {"rev-vdW-DF2": -1.59, "RPBE": -1.14, "BEEF-vdW": -1.48, "r²SCAN+rVV10": -1.46, "range": "0.45 eV, 32% of their mean size", "signs": "agree"}, "energy_over_that_at_4.1_Å_eV": {"rev-vdW-DF2": -1.35, "RPBE": -1.44, "BEEF-vdW": -1.54, "r²SCAN+rVV10": -1.26, "range": "0.28 eV, 20% of their mean size", "signs": "agree"}, "in_rev-vdW-DF2": {"move_off_the_site_Å": 0.61, "height_over_the_clean_face's_outermost_atoms_Å": 0.59, "nearest_neighbours_Å": {"Si": [2.89, 2.95, 3.24], "Nb": [2.93, 2.97, 3.06]}, "bader_charge_e": 0.02, "largest_move_of_a_film_atom_Å": 0.08, "it_and_its_neighbours_Å": "In 0.00 0.00 0.59; Si -1.11 -0.89 -1.92; Nb -2.36 1.07 -0.76; Si 0.08 2.19 -1.39; Nb 1.32 -1.97 -1.19; Nb 2.54 1.07 -0.74; Si -1.04 -2.91 -0.39"}}, {"site_under_the_outermost_atoms_Å": 0.4, "the_guest_lies": "in the site", "formation_energy_eV": {"rev-vdW-DF2": -1.88, "RPBE": -1.42, "BEEF-vdW": -1.77, "r²SCAN+rVV10": -1.79, "range": "0.46 eV, 27% of their mean size", "signs": "agree"}, "energy_over_that_at_4.1_Å_eV": {"rev-vdW-DF2": -1.63, "RPBE": -1.73, "BEEF-vdW": -1.83, "r²SCAN+rVV10": -1.58, "range": "0.25 eV, 15% of their mean size", "signs": "agree"}, "in_rev-vdW-DF2": {"move_off_the_site_Å": 0.59, "height_over_the_clean_face's_outermost_atoms_Å": 0.2, "nearest_neighbours_Å": {"Si": [2.9, 2.91, 3.16, 3.36], "Nb": [2.98, 3.02, 3.05]}, "bader_charge_e": 0.06, "largest_move_of_a_film_atom_Å": 0.07, "it_and_its_neighbours_Å": "In 0.00 0.00 0.20; Si 1.12 -0.98 -2.29; Si -0.03 1.97 -1.95; Nb 2.43 0.98 -1.21; Nb -2.48 0.99 -1.20; Nb -1.29 -2.12 -1.58; Si 1.14 2.94 0.01; Si 1.15 -3.04 -0.67"}}, {"site_under_the_outermost_atoms_Å": 1.9, "the_guest_lies": "in the site", "formation_energy_eV": {"rev-vdW-DF2": -0.03, "RPBE": 0.51, "BEEF-vdW": 0.26, "r²SCAN+rVV10": 0.03, "range": "0.54 eV, 260% of their mean size", "signs": "too near zero to tell"}, "energy_over_that_at_4.1_Å_eV": {"rev-vdW-DF2": 0.22, "RPBE": 0.21, "BEEF-vdW": 0.2, "r²SCAN+rVV10": 0.23, "range": "0.03 eV, 14% of their mean size", "signs": "agree"}, "in_rev-vdW-DF2": {"move_off_the_site_Å": 0.07, "height_over_the_clean_face's_outermost_atoms_Å": -1.84, "nearest_neighbours_Å": {"Si": [2.67, 2.69, 2.84, 2.87, 2.89, 3.2], "Nb": [2.7, 2.78, 2.79, 2.8, 2.98]}, "bader_charge_e": -0.07, "largest_move_of_a_film_atom_Å": 0.41, "it_and_its_neighbours_Å": "In 0.00 0.00 -1.84; Si 1.21 1.24 0.20; Si -1.22 -1.93 -3.27; Nb -1.27 2.06 -0.62; Nb 1.23 -0.81 -4.20; Nb 2.48 -1.04 -1.10; Nb -2.49 -1.07 -1.14; Si 0.27 -2.34 -0.25; Si 2.38 1.19 -2.90; Si -2.43 1.21 -2.84; Nb -0.01 2.29 -3.74; Si 1.18 -2.92 -2.41"}}, {"site_under_the_outermost_atoms_Å": 4.1, "the_guest_lies": "in the site", "formation_energy_eV": {"rev-vdW-DF2": -0.25, "RPBE": 0.3, "BEEF-vdW": 0.06, "r²SCAN+rVV10": -0.2, "range": "0.55 eV, 272% of their mean size", "signs": "differ"}, "in_rev-vdW-DF2": {"move_off_the_site_Å": 0.1, "height_over_the_clean_face's_outermost_atoms_Å": -4.05, "nearest_neighbours_Å": {"Si": [2.67, 2.7, 2.78, 2.81, 2.84, 3.22, 3.23], "Nb": [2.75, 2.76, 2.83, 2.86, 2.88]}, "bader_charge_e": -0.02, "largest_move_of_a_film_atom_Å": 0.24, "it_and_its_neighbours_Å": "In 0.00 0.00 -4.05; Si 0.06 2.54 -3.23; Si 1.24 -1.93 -5.49; Nb -0.03 0.25 -1.32; Nb -1.24 -0.88 -6.36; Si 2.40 1.06 -4.98; Si -0.09 -2.23 -2.33; Nb 2.45 -1.15 -3.25; Si -2.48 1.03 -4.97; Nb 0.00 2.20 -5.88; Nb -2.50 -1.16 -3.21; Si 2.38 1.32 -2.32; Si -2.39 1.32 -2.32"}}], "doubts": ["Some of these results are doubtful; see the notes after them."], "notes_on_the_results": {"doubts": ["The state at 1.9 Å wasn't fully relaxed, and has a force of 0.03 eV/Å."]}, "run_times": ["rev-vdW-DF2 single points on a crystal at several volumes in VASP, 2 runs (2 to 9 atoms): 395 to 774 s each on 16 vCPUs (AMD EPYC).", "RPBE single points on a crystal at several volumes in VASP, 2 runs (2 to 9 atoms): 23 to 153 s each on 16 vCPUs (AMD EPYC).", "BEEF-vdW single points on a crystal at several volumes in VASP, 2 runs (2 to 9 atoms): 395 to 795 s each on 16 vCPUs (AMD EPYC).", "r²SCAN+rVV10 single points on a crystal at several volumes in VASP, 2 runs (2 to 9 atoms): 367 to 637 s each on 16 vCPUs (AMD EPYC).", "a search with the learned potential PET-MAD, 5 runs (76 atoms): 56 to 126 s each on 16 vCPUs (AMD EPYC).", "rev-vdW-DF2 relaxation of a slab in VASP, with the learned potential PET-MAD choosing the steps, 8 runs (76 atoms): 799 to 2,063 s each on 16 vCPUs (AMD EPYC).", "rev-vdW-DF2 single point on a slab in VASP, with Bader's charges by critic2, 5 runs (76 atoms): 550 to 992 s each on 16 vCPUs (AMD EPYC).", "RPBE, BEEF-vdW and r²SCAN+rVV10 single points on a slab in VASP, 5 runs (76 atoms): 3,187 to 6,698 s each on 16 vCPUs (AMD EPYC).", "rev-vdW-DF2 test for spin in VASP, 5 runs (76 atoms): 903 to 3,578 s each on 16 vCPUs (AMD EPYC).", "rev-vdW-DF2 relaxation of a molecule, and its single points in four functionals, in VASP, 2 runs (2 to 4 atoms): 132 to 344 s each on 16 vCPUs (AMD EPYC)."]}